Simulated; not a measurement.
{"subject": "Segregation of C as an interstitial to the (211) twin boundary of CuAl2 (θ phase)", "series": ["Guests as interstitials at the (211) twin boundary of CuAl2 (θ phase), in which the guest changes", "C as an interstitial at the grain boundaries of CuAl2 (θ phase), in which the boundary changes"], "method": "Plane-wave PAW r²SCAN, at a cutoff of 450 eV, with no spin–orbit coupling, zero-point energy or entropy. The periodic cell has 144 sites and one guest for every 0.74 nm² of the boundary, 8.4 Å from its images. Its size is fixed, and its second boundary, whose atoms are held, is 14.1 Å away. The learned potential PET-MAD proposed forms at the boundary from 66 starts. r²SCAN relaxed 6 of those forms, mostly the likeliest to be lowest. The perfect crystal, in a cell of 96 sites, was searched likewise. Throughout, the perfect crystal included, the guest is an added atom. It may prefer another sort of site, which isn't compared here. A guest beside a vacancy wasn't tried, and a large one may lie lower there. Relaxations ran to 0.015 eV/Å, looser than the program's default, on 5 k-points with a Gaussian smearing of 0.25 eV. Each energy is a single point on 27 k-points, at a smearing of 0.15 eV, with a search for lower electronic states, extrapolated to no smearing. In those the program solves a few k-points and interpolates to the rest, which isn't its default, and the search's trials take a coarser mesh. The other cells' meshes are about as dense. The other methods are such single points on r²SCAN's lowest structures, scaled to their own volume of CuAl2: PBEsol (390 eV, lengths × 1.0011) and RPBE (390 eV, lengths × 1.0199). Neighbours are an element's atoms up to 1.25 times as far as its nearest. A Bader charge is left out where the program warned that the basins are ill-defined. A segregation energy is a form's energy less that of the guest's lowest form in the perfect crystal, so a negative one means that the boundary binds it. Whether the guest would dissolve or precipitate isn't tested.", "known_errors": "In our tests on 6 cases in conducting compounds, twice the area moved the lowest segregation energy by 0.03 eV on average (3% of the mean size, and at most 0.05 eV), and the change in the work of separation by 0.02 eV on average (2% of the mean size, and at most 0.03 eV). Harder searches on other potentials found a form over 0.05 eV lower, in the bulk or at the boundary, in 1 of 20 random cases, and on the faces in 1 of 20. The wider cells were of NiAl, RuAl and TiN, the searches were in those, ZrN and TaN, and neither had a silicide or an antisite. An added guest in a conducting compound has many forms. ", "lab_check": "Too few measurements could be compared to pass or fail our segregation energies in conducting compounds. Against the only one, a loosely measured free energy in NiAl, r²SCAN bound the guest too strongly, by 438% of the measured size.", "clean_boundary": {"method": "r²SCAN", "crystal": "θ phase", "disorientation_deg": 68.16, "energy_J_m2": 0.283, "excess_volume_A": -0.0, "work_of_separation_J_m2": 2.2, "roomiest_hole_radius_A": 2.11, "roomiest_hole_radius_in_the_bulk_A": 1.85, "repeat_in_coincidence_cells": 1, "found_by": "A search of 873 trials on interatomic potentials, ranked by the learned PET-MAD, varied the grains' slide, the boundary's number of atoms and its repeat, at the crystal's composition. r²SCAN relaxed the lowest candidates, and this is the lowest of those that ended soundly, or the simplest that ties with it."}, "in_the_perfect_crystal": [{"form": "interstitial", "r²SCAN": {"nearest_site_of_the_clean_cell_A": 1.79, "guest_to_neighbours_A": {"Al": [1.95, 1.95, 1.96, 1.96]}, "guest_Voronoi_volume_A3": 10.8, "largest_move_of_the_host_A": 0.16, "guest_Bader_charge_e": -2.75}}], "at_the_boundary": [{"form": "interstitial, on the plane", "such_places_per_nm2": 2.71, "r²SCAN": {"nearest_site_of_the_clean_cell_A": 1.92, "guest_to_neighbours_A": {"Al": [2.07, 2.08, 2.11, 2.12, 2.12, 2.23]}, "guest_Voronoi_volume_A3": 9.7, "largest_move_of_the_host_A": 0.29, "guest_Bader_charge_e": -3.32, "segregation_energy_eV": -0.2}}, {"form": "interstitial, 2.3 Å from the plane", "such_places_per_nm2": 2.71, "r²SCAN": {"nearest_site_of_the_clean_cell_A": 1.61, "guest_to_neighbours_A": {"Al": [1.98, 2.0, 2.05, 2.1, 2.27], "Cu": [2.31, 2.7]}, "guest_Voronoi_volume_A3": 9.6, "largest_move_of_the_host_A": 0.37, "guest_Bader_charge_e": -2.9, "segregation_energy_eV": -0.16}}, {"form": "interstitial, 1.0 Å from the plane", "such_places_per_nm2": 2.71, "r²SCAN": {"nearest_site_of_the_clean_cell_A": 1.61, "guest_to_neighbours_A": {"Al": [1.98, 2.05, 2.07, 2.11, 2.17], "Cu": [2.15]}, "guest_Voronoi_volume_A3": 9.6, "largest_move_of_the_host_A": 0.47, "segregation_energy_eV": -0.07}}, {"form": "interstitial, 2.8 Å from the plane", "such_places_per_nm2": 2.71, "r²SCAN": {"nearest_site_of_the_clean_cell_A": 1.55, "guest_to_neighbours_A": {"Al": [1.96, 1.97, 1.99, 2.05, 2.11]}, "guest_Voronoi_volume_A3": 9.8, "largest_move_of_the_host_A": 0.54, "segregation_energy_eV": -0.04}}, {"form": "interstitial, 1.2 Å from the plane", "such_places_per_nm2": 2.71, "r²SCAN": {"nearest_site_of_the_clean_cell_A": 1.63, "guest_to_neighbours_A": {"Al": [1.94, 1.94, 2.04, 2.05, 2.37]}, "guest_Voronoi_volume_A3": 10.6, "largest_move_of_the_host_A": 0.33, "guest_Bader_charge_e": -3.06, "segregation_energy_eV": 0.08}}, {"form": "interstitial, on the plane", "such_places_per_nm2": 2.71, "r²SCAN": {"nearest_site_of_the_clean_cell_A": 1.81, "guest_to_neighbours_A": {"Al": [2.01, 2.03, 2.03, 2.1, 2.12], "Cu": [2.24]}, "guest_Voronoi_volume_A3": 9.3, "largest_move_of_the_host_A": 0.25, "guest_Bader_charge_e": -3.0, "segregation_energy_eV": 0.17}}], "lowest_form": {"segregation_energy_eV": {"r²SCAN": -0.2, "PBEsol": -0.31, "RPBE": -0.14}, "agreement": "The methods agree on the sign. In r²SCAN, PBEsol and RPBE the boundary binds the guest. They span 0.17 eV, or 55% of the largest."}, "cohesion": {"method": "The cell is parted at the weakest cut that was found for the clean boundary (others may be as weak) by 13 Å of vacuum, with a dipole correction, and relaxed. The change in the work of separation is the guest's energy on the faces less that in its lowest form at the boundary (Rice and Wang's measure), so a positive one strengthens it and a negative one embrittles it. This is ideal brittle parting, with no plasticity, and it matters only as far as the guest gathers there. r²SCAN relaxed 3 of the potential's forms on the faces.", "lab_check": "Too few measurements could be compared to pass or fail our changes to cohesion in conducting compounds. r²SCAN had the right sign for 0 of 2 guests that mechanical tests find to strengthen NiAl's boundaries, or for 2 of 2 with the guest left where the cut finds it. No other compound was checked.", "with_the_guest_in_its_lowest_form_on_or_just_under_either_face": {"form": "added, 0.4 Å beneath the outermost plane of a face that ends in Al and Cu, though open to the vacuum", "r²SCAN": {"guest_to_neighbours_A": {"Al": [1.91, 1.98, 2.0, 2.17], "Cu": [2.1]}, "largest_move_of_the_host_A": 0.72, "guest_Bader_charge_e": -2.83, "change_in_work_function_eV": -0.13, "segregation_energy_eV": -0.38}, "change_in_work_of_separation_eV_per_guest": {"r²SCAN": -0.18, "PBEsol": -0.1, "RPBE": -0.16}, "at_this_coverage": {"r²SCAN": {"J_m2": -0.04, "percent_of_the_clean_work": -1.8}}, "agreement": "The methods agree on the sign. In r²SCAN, PBEsol and RPBE it lowers the work of separation of the boundary. They span 0.08 eV, or 44% of the largest."}, "with_the_guest_left_where_that_cut_finds_it": {"form": "added, 0.6 Å beneath the outermost plane of a face that ends in Al and Cu, though open to the vacuum", "r²SCAN": {"guest_to_neighbours_A": {"Al": [1.91, 1.97, 1.98, 2.16], "Cu": [2.15]}, "largest_move_of_the_host_A": 0.56, "change_in_work_function_eV": -0.12, "segregation_energy_eV": -0.31}, "change_in_work_of_separation_eV_per_guest": {"r²SCAN": -0.11, "PBEsol": -0.02, "RPBE": -0.05}, "at_this_coverage": {"r²SCAN": {"J_m2": -0.02, "percent_of_the_clean_work": -1.1}}, "agreement": "In r²SCAN it lowers the work of this parting, which isn't the easiest. In PBEsol and RPBE the value is within 0.05 eV of zero. They span 0.09 eV, or 82% of the largest."}}, "structure": {"about": "The lowest form at the boundary, relaxed in r²SCAN, in Å, from the guest outwards. The boundary is normal to z.", "cell": [[6.84, -4.802, 0.0], [1.689, 9.603, 0.0], [0.0, 0.0, 28.107]], "atoms": "C 0.00 0.00 0.00; Al -1.79 -0.80 -0.65; Al 0.06 -1.86 0.91; Al 0.06 1.58 -1.40; Al 1.50 -0.87 -1.21; Al -1.35 1.05 1.27; Al 1.50 0.47 1.57; Cu 2.38 1.61 -0.52; Cu -2.31 -1.28 1.87; Al 0.98 3.10 1.01; Al 0.03 -0.87 -3.48; Cu 1.44 -3.28 -0.54; Cu 0.05 2.03 3.03; Cu -3.67 0.28 0.67; Al -0.91 -3.35 -1.46; Al -0.81 -0.30 3.69; Al -3.05 2.13 -1.15; Al 3.00 -2.11 1.41; Cu -2.32 -1.70 -2.86; Al 2.33 1.36 -3.10; Cu -0.78 -2.79 3.00; Cu 3.78 -0.17 -1.79; Cu -1.40 3.53 1.76; Al -0.84 4.15 -0.75; Cu 0.01 1.62 -3.99; Al -2.34 0.76 -3.58; Al 1.52 -1.92 3.61; Cu -1.51 3.05 -2.83; Cu 1.56 0.55 4.15; Al -2.27 -3.69 1.22; Al 0.80 -4.41 1.65; Al 1.49 -3.43 -3.12; Al 3.88 2.66 1.41; Al -3.75 0.27 3.24; Al 2.99 -1.32 -3.87; Al -2.26 2.41 3.96; Al 2.39 2.88 3.61; Cu -0.86 -3.19 -4.05; Al 0.86 3.97 -3.40; Cu 1.50 0.20 -5.25; Al -3.11 -2.43 3.99; Al 0.71 -5.64 -1.14; Al 0.06 4.50 3.66; Cu -2.94 5.00 0.66; Al 0.07 2.08 5.56; Cu 0.73 -4.25 4.18; Cu 2.97 -4.95 -1.79; Al -2.33 -1.64 -5.43; Cu 3.07 -0.90 5.34; Al -0.85 0.50 -6.16; Al -0.77 -2.73 5.56; Al 0.67 -2.15 -5.85; Al -2.28 -0.06 5.89; Al 0.73 -0.60 6.29; Al -1.49 3.16 -5.41; Al 1.49 2.66 -5.84; Al -2.92 5.06 3.21; Al -1.50 5.55 -3.56; Al 3.06 1.56 6.00; Al 3.84 1.05 -5.76; Cu 0.65 -4.62 -5.23; Al 2.22 -3.24 6.00; Cu 3.01 -1.27 -6.40; Cu -2.27 2.41 6.51; Al -2.16 6.88 -1.20; Al 2.99 -3.75 -5.77; Al 2.15 -6.13 -3.85; Cu -3.11 -2.39 6.52; Al -1.43 4.74 5.88; Al 1.57 4.19 6.29; Cu -0.76 0.93 7.68; Al 1.51 0.29 -7.78; Al -0.02 5.29 -6.17; Cu 2.23 -5.71 5.36; Cu -2.33 2.06 -7.56; Al -0.84 -1.87 -8.06; Al 3.08 -0.85 7.90; Al -1.59 -1.40 8.30; Al 1.58 1.77 8.24; Al 0.01 2.93 -8.07; Cu -3.19 -2.74 -7.56; Cu -1.61 -3.88 7.68; Cu -0.85 0.59 -8.73; Al -3.19 -0.26 -8.19; Al 0.74 -3.03 8.24; Cu 0.75 -0.56 8.85; Al -0.75 3.40 8.29; Al 0.66 -4.53 -7.77; Cu 2.16 -6.08 -6.39; Al 2.15 -2.41 -8.51; Al -3.11 1.28 8.64; Al 3.00 2.41 -8.52; Al -2.34 4.54 -8.20; Cu -1.69 -4.20 -8.72; Cu 0.66 -0.85 -9.88; Cu 1.59 4.24 8.85; Al 2.24 -5.66 7.91; Al -0.75 0.95 10.21; Cu 2.24 -2.01 10.05; Al -2.35 2.11 -10.11; Al 0.70 1.63 -10.45; Cu 1.50 3.95 -9.89; Al -2.26 6.07 8.64; Al 3.01 0.02 -10.41; Cu 3.09 2.79 10.05; Al -0.15 -3.18 -10.45; Al 2.21 0.46 10.70; Al -3.19 -2.69 -10.11; Al -3.11 -1.15 10.50; Al -1.70 -0.54 -10.86; Al -1.60 -3.85 10.21; Al -0.08 -1.75 10.97; Al -2.26 3.66 10.49; Al 0.76 3.05 10.97; Cu 2.18 -2.29 -11.06; Al 1.37 -4.34 10.70; Al 2.16 -4.78 -10.41; Cu -3.09 1.33 11.19; Al -0.85 4.26 -10.86; Cu 3.02 2.51 -11.06; Cu -1.57 -0.23 12.25; Al 0.65 -0.69 -12.42; Cu -3.21 0.98 -12.30; Al -0.77 1.86 -12.62; Cu -2.25 6.14 11.20; Al 2.28 -1.90 12.63; Al 0.67 0.51 12.97; Al -1.62 -2.94 -12.62; Cu -0.72 4.57 12.25; Al 1.49 4.11 -12.42; Al -1.60 2.31 12.91; Al 3.12 2.90 12.63; Al 2.15 1.48 -13.10; Al -2.44 -2.49 12.91; Al -4.01 -1.39 -12.80; Cu -1.69 -0.49 -13.41; Al 1.30 -3.32 -13.10; Al -3.17 3.41 -12.80; Al -0.17 -4.29 12.97; Cu -0.07 -1.86 13.53; Cu -2.36 5.78 -12.30; Al 3.87 0.25 13.27; Cu 0.78 2.94 13.53; Cu -0.84 4.31 -13.41; Al 3.02 -4.55 13.27"}, "run_times": ["relaxations with the learned potential PET-MAD, which propose the guest's sites, 3 runs (96 to 144 atoms): 137 to 237 s each on 16 vCPUs (AMD EPYC, Intel Xeon).", "r²SCAN relaxation, 20 runs (96 to 145 atoms): 84 to 450 s each on 8 vCPUs (AMD EPYC, Intel Xeon).", "r²SCAN single point, with a search for lower electronic states, in the DFT code, 2 runs (96 to 97 atoms): 355 to 375 s each on 8 vCPUs (AMD EPYC).", "PBEsol stresses of the perfect crystal, for its lattice, in the DFT code (6 atoms): 51 s on 16 vCPUs (AMD EPYC).", "PBEsol single point, with a search for lower electronic states, in the DFT code, 2 runs (96 to 97 atoms): 161 to 174 s each on 8 vCPUs (AMD EPYC).", "RPBE stresses of the perfect crystal, for its lattice, in the DFT code (6 atoms): 49 s on 16 vCPUs (AMD EPYC).", "RPBE single point, with a search for lower electronic states, in the DFT code, 2 runs (96 to 97 atoms): 190 to 208 s each on 8 vCPUs (AMD EPYC).", "r²SCAN single point, with a search for lower electronic states, in the DFT code (144 atoms): 36 s on one H100.", "r²SCAN single point, with a search for lower electronic states, in the DFT code, 8 runs (145 atoms): 459 to 902 s each on 16 vCPUs (AMD EPYC, Intel Xeon).", "PBEsol single point, with a search for lower electronic states, in the DFT code, 2 runs (144 to 145 atoms): 199 to 260 s each on 16 vCPUs (AMD EPYC).", "RPBE single point, with a search for lower electronic states, in the DFT code, 2 runs (144 to 145 atoms): 260 to 373 s each on 16 vCPUs (Intel Xeon).", "r²SCAN single point, with a search for lower electronic states, in the DFT code (144 atoms): 44 s on one H200.", "PBEsol single point, with a search for lower electronic states, in the DFT code, 3 runs (144 to 145 atoms): 23 to 30 s each on one H200.", "RPBE single point, with a search for lower electronic states, in the DFT code, 3 runs (144 to 145 atoms): 22 to 28 s each on one H200."]}